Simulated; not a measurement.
{"formula": "Rb2IBr8", "space_group": "P-1", "property": "effective masses", "method": {"name": "r²SCAN+rVV10 without spin–orbit coupling or phonons, as the bare bands' conductivity masses, averaged over each edge's carriers at 300 K", "program": "The DFT code and BoltzTraP2 26.3.1"}, "notes": ["A carrier's mass is the harmonic mean over directions.", "The distance to the next band is the least at one k-point, among the states within 0.1 eV of the edge.", "Spin–orbit coupling on its heavy atoms can change the masses markedly.", "The moments are held in their order, which a real crystal may have lost at 300 K. Another order, even of nearly the same energy, can halve or double a heavy mass.", "Values are capped at 50 mₑ. A heavier mass is only rough, and the interpolation's noise can make it far too light.", "The remaining notes are on the crystal's structure and ground state.", "r²SCAN+rVV10 can choose the wrong magnetic order, or give one to a crystal that really has none."], "caution": "Some of these results are doubtful; see the notes after them.", "structure": {"cell": {"a": 6.1, "b": 8.2, "c": 7.892, "alpha": 86.03, "beta": 84.63, "gamma": 92.72}, "sites": [["Rb", "2i", 0.2229, 0.3941, 0.733], ["I", "1a", 0, 0, 0], ["Br", "2i", 0.2443, 0.7415, -0.0284], ["Br", "2i", 0.2665, 0.0732, 0.357], ["Br", "2i", 0.2621, 0.3821, 0.2828], ["Br", "2i", 0.2731, 0.7679, 0.4276]], "relaxed_in": "r²SCAN+rVV10", "starting_structure": "a calculated one from the Alexandria database"}, "values": {"electron_mass_mₑ": 8.3, "electron_masses_by_direction_mₑ": {"at 4° from [101]": 3.1, "at 22° from [110]": 35, "at 19° from [1−1−1]": "over 50"}, "electron_density_of_states_mass_mₑ": 7.2, "effective_density_of_conduction_states_at_300_K_per_cm3": 4.8e+20, "distance_to_the_next_conduction_band_of_its_spin_eV": 1.49, "hole_mass_mₑ": 7.8, "hole_masses_by_direction_mₑ": {"at 10° from [101]": 3.8, "at 14° from b": 14, "at 25° from [10−1]": 20}, "hole_density_of_states_mass_mₑ": 6.5, "effective_density_of_valence_states_at_300_K_per_cm3": 4.2e+20, "distance_to_the_next_valence_band_of_its_spin_eV": 0.1}, "ground_state": {"method": "r²SCAN+rVV10", "program": "dft", "energy_above_hull_meV_per_atom": 78, "magnetic_order": "antiferromagnetic"}, "notes_on_the_results": {"notes": ["Electrons: 3.10 mₑ at 4° from [101], 35.1 at 22° from [110] and 93 at 19° from [1−1−1], with a harmonic mean of 8.30. Their density-of-states mass, with all bands and valleys, is 7.17 mₑ. At the edge's own wavevector, the next band of its spin lies 2.03 eV higher. Among the states within 0.1 eV of the edge, that vertical distance falls to about 1.49 eV.", "The gap of these bands, 0.27 eV, is well under HSE06's, 0.72, so their edges may be other states than the real ones, or have other shapes.", "The magnetic cell is twice as large as the crystal's primitive cell. That folds the bands, so the next band can be the same one, brought from another wavevector.", "The remaining notes are on the crystal's structure and ground state.", "The crystal's relaxation moved far from the starting structure.", "In r²SCAN+rVV10, a gap as narrow as this crystal's is often half the real one, or less."], "on_the_method": {"known_error": "We have no test on magnets or on bands as narrow as its electrons' and holes', whose masses depend strongly on the functional, and whose real carriers often hop as small polarons."}}, "run_times": {"this_property": ["r²SCAN+rVV10 single point with band energies, 5 runs (22 atoms, 60 k-points, spin-polarised): from 21 s (bands at 14 k-points) to 2.6 min (bands at 294 k-points) on 16 vCPUs, summing to 8.7 min.", "BoltzTraP2, band interpolation and Boltzmann transport (22 atoms, 16 bands, 310 irreducible k-points): 6 s on 4 vCPUs (AMD EPYC).", "Together these used 2.3 vCPU-hours."]}}